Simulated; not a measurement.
{"formula": "LiV2B6", "space_group": "P6/mmm", "property": "optical response and colour of a metal", "method": {"name": "r²SCAN", "program": "dft", "known_error": "In our tests on 21 metals, its reflectance near 633 nm missed the measured one by 4 percentage points in the median, but by 19 to 28 in copper, TiN and AuAl₂, and in an earlier test by 38 in VN."}, "notes": ["The spectrum is that of independent particles, without local fields or spin–orbit coupling. The free electrons' damping isn't calculated, but taken as 0.1 eV. The transitions between bands are smeared by 0.1 eV, and their lifetimes, which would smooth peaks and dips, are left out.", "A reflectance is a flat surface's at normal incidence, and the colour is that of its mirror reflection in daylight. They and ε are means over polarisations. The film is free-standing and has that mean ε, and the sunlight is AM1.5G. The sphere is far smaller than the wavelength, and a value for a range is a mean over photon energy.", "The lowest plasmon is taken as the first energy at which ε₁ rises through zero with an ε₂ under 2, or under 5 if that zero is sharp."], "caution": "The crystal's structure or ground state is in some doubt; see the notes after the results.", "structure": {"cell": {"a": 5.155, "c": 3.045}, "sites": [["Li", "1a", 0, 0, 0], ["V", "2c", "1/3", "2/3", 0], ["B", "6k", 0.3333, 0, 0.5]], "relaxed_in": "r²SCAN", "starting_structure": "a calculated one from the Alexandria database"}, "values": {"unscreened_plasma_energy_of_free_electrons_eV": 4.18, "least_unscreened_plasma_energy_over_polarisations_eV": 2.94, "polarisation_of_plasmon_and_onset": "across c", "lowest_plasmon_eV": null, "interband_onset_eV": null, "reflectance_percent": {"450 nm": 45, "550 nm": 61, "633 nm": 63, "650 nm": 63}, "permittivity_at_633_nm": {"ε1": -7.9, "ε2": 26}, "interband_ε2": {"0.5 eV": 52, "0.75 eV": 40, "1 eV": 32, "1.25 eV": 38, "1.5 eV": 34, "2 eV": 25, "3 eV": 10, "5 eV": 7.8}, "plasmonic_quality_−ε1/ε2_at_633_nm": 0.3, "colour_CIELAB": {"L*": 82, "a*": -4, "b*": 14, "C*": 14}, "sunlight_absorbed_by_an_opaque_piece_percent": 39, "daylight_through_a_10_nm_film_percent": 23, "width_of_hyperbolic_range_eV": 0.0, "absorption_of_a_small_sphere_in_water_um2_per_um3": {"400 to 700 nm": 20, "700 to 1350 nm": 4.1}, "mean_interband_ε2_from_800_to_2500_nm": 38}, "ground_state": {"method": "r²SCAN", "program": "dft", "energy_above_hull_meV_per_atom": 33, "magnetic_order": "none"}, "notes_on_the_results": {"notes": ["The free electrons' plasma energy is 4.18 eV (4.7 across c and 2.9 along c). The plasmon is given for light polarised across c, where the crystal conducts best. That polarisation's ε₁ first rises through zero at 2.82 eV, but with an ε₂ of 7.5 that is too damped to count as a plasmon. That polarisation has no plasmon up to 23 eV.", "Up to 8 eV, the mean ε₂ of the transitions between bands has a local peak of 11 at 7.0 eV. For light polarised across c, the ε₂ of the transitions between bands is already over 1 at 0.3 eV, the lowest energy that is looked at, so no onset is given.", "At 633 nm, depending on the polarisation, it reflects 60% across c and 70% along c, a contrast of 10 points.", "The absorption of a small sphere of it in water has no strong, clear peak between 0.5 and 5 eV, but rises to 43 μm² per μm³ by 5 eV. The sphere's plasmon needs ε₁ near −3.5 and a small ε₂.", "From 0.41 eV to 1.82 eV, ε₁ is negative for one polarisation and positive for another, and that is the widest of several such stretches. But to count as hyperbolic it has to be larger in size than ε₂ in both, and no such range is 0.05 eV wide. Within that stretch it comes nearest at 0.61 eV, where ε is −34 + 66i across c and 17 + 33i along c.", "The remaining notes are on the crystal's structure and ground state.", "The crystal lies 33 meV per atom above another structure of this formula, one from our own calculations in space group R-3m."]}, "run_times": {"this_property": ["r²SCAN single point with independent-particle optics (9 atoms, 1,134 k-points, 61 bands, k·p interpolation between the k-points): 26 s on 4 vCPUs (Intel Xeon)."]}}